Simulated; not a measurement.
{"formula": "GeTe", "space_group": "R3m", "property": "a dopant's or impurity's charge states, levels and formation energy", "of": {"defect": "As on Ge's site"}, "series": ["Guests on Ge's site in GeTe (R3m)", "As on Ge's site in different crystals"], "results": {"r²SCAN+rVV10": {"method": {"name": "r²SCAN+rVV10 supercell at one k-point, searched from several starting structures in PBEsol, corrected for its size, and set against HSE06's band edges, with the energies of the states that are stable or nearly so from a larger supercell of 100 atoms at four k-points", "program": "VASP 6.6.1 for the supercells and the alignment of the band edges, and our DFT code for the host's permittivities, gap in HSE06 and competing phases, with our own scripts for the search, the relaxations and the size correction", "known_error": "As it's run here, 16 levels of single donors were 0.12 eV from measured ones on average, or 39% of their mean depth. It gave no value for 4 more, which may be the harder ones. For impurities of all sorts it missed our pass mark in Ge, since it lacked over a fifth of the levels and it often mistook the change from one guest to another: 29 levels were 24% of the gap off on average, and mostly too high. The tests of the method as it's run here weren't blind: the calculation, and our rules for which values count, were refined after results on those cases had been seen, though nothing was fitted to them. With earlier builds and no larger supercell, a blind test missed our pass mark on 20 donors, whose depths were 0.15 eV from measured ones on average (75% of the mean depth). Formation energies were checked only for 8 interstitial 3d metals in Si, and were 0.43 eV (16%) from measured ones on average, and mostly too low.", "formation_energies": "They are VASP's, all lowered by 0.01 eV, which is our DFT code's difference from it on single points at a charge of +1, each with its own elements. That is because VASP's PAW files here are lighter."}, "values": {"host_band_gap_in_HSE06_eV": 0.72, "stable_charges": [1, 0], "further_charges_may_be_stable": true, "transition_levels": [{"charges": "+1/0", "above_valence_band_eV": 0.62, "below_conduction_band_eV": 0.1}], "formation_energy_with_fermi_level_at_valence_band_top_eV": {"+1": 0.24, "0": 0.86}, "formation_energy_with_fermi_level_in_mid_gap_eV": 0.6, "growth_for_these_energies": {"favours_the_defect": "most", "chemical_potentials_from_elements_at_0_K_eV": {"As": -0.05, "Ge": -0.08}, "in_equilibrium_with": ["solid Ge₃AsTe₆ from our own calculations", "solid GeAs₂ from the Materials Project"]}, "unpaired_electrons": {"+1": 0, "0": 1}}, "bader_charges": {"method": "Bader's partition of r²SCAN+rVV10's density in our DFT code, on VASP's structures and spins, in units of e. They are usually much smaller than formal charges.", "by_the_cell's_charge": {"+1": {"guest": 0.14, "atom_that_it_replaces": 0.39, "nearest_neighbours": [{"element": "Te", "count": 6, "mean_charge": -0.29, "in_the_perfect_crystal": -0.39}]}, "0": {"guest": 0.05, "atom_that_it_replaces": 0.39, "nearest_neighbours": [{"element": "Te", "count": 6, "mean_charge": -0.32, "in_the_perfect_crystal": -0.39}]}}}, "second_code": {"method": "Our DFT code repeated the stable states in r²SCAN+rVV10 as single points on VASP's structures and spins, with its own PAW files and its own energies of the elements. It then searched each for a lower electronic state, with the spin free and the atoms held. The structures, the band edges, any change in a larger supercell and any hydrogen-like estimate are taken from the first calculation, so those aren't checked.", "levels_above_valence_band": {"(+1/0)": {"VASP_eV": 0.62, "dft_eV": 0.64, "difference_as_percent_of_the_gap": 2.6}}, "formation_energy_from_the_elements_in_mid_gap": {"VASP_eV": 0.65, "dft_eV": 0.64, "difference_as_percent": -1.8}, "search_by_charge": {"+1": "It found no state more than 0.05 eV lower.", "0": "It found no state more than 0.05 eV lower."}}}, "HSE06": {"method": {"name": "HSE06 supercell at one k-point, with the atoms relaxed from where r²SCAN+rVV10 left them after a search in PBEsol, and corrected for its size, with r²SCAN+rVV10's changes of energy in a larger supercell of 100 atoms at four k-points", "program": "Our DFT code, after the semilocal runs in VASP 6.6.1, with our own scripts for the search, the relaxations and the size correction", "known_error": "As it's run here, 19 levels of single donors were 0.10 eV from measured ones on average, or 32% of their mean depth. It gave no value for 1 more, which may be the harder ones. For impurities of all sorts it missed our pass mark in Ge, since it lacked over a fifth of the levels and it often mistook the change from one guest to another: 30 levels were 24% of the gap off on average, and mostly too high. The tests of the method as it's run here weren't blind: the calculation, and our rules for which values count, were refined after results on those cases had been seen, though nothing was fitted to them. With an earlier build of VASP, no larger supercell and the atoms held, a blind test missed our pass mark on 20 donors, whose depths were 0.13 eV from measured ones on average (59% of the mean depth)."}, "values": {"host_band_gap_eV": 0.72, "stable_charges": null, "transition_levels": null}}, "DD-RSH-CAM": {"method": {"name": "DD-RSH-CAM supercell at one k-point, with the atoms relaxed from where r²SCAN+rVV10 left them after a search in PBEsol, and corrected for its size, with r²SCAN+rVV10's changes of energy in a larger supercell of 100 atoms at four k-points", "program": "Our DFT code, after the semilocal runs in VASP 6.6.1, with our own scripts for the search, the relaxations and the size correction", "known_error": "As it's run here, 20 levels of single donors were 0.15 eV from measured ones on average, or 50% of their mean depth, and mostly too deep. For impurities of all sorts it missed our pass mark in Ge, since it lacked over a fifth of the levels and it often mistook the change from one guest to another: 30 levels were 23% of the gap off on average, and mostly too high. The tests of the method as it's run here weren't blind: the calculation, and our rules for which values count, were refined after results on those cases had been seen, though nothing was fitted to them. With an earlier build of VASP, no larger supercell and the atoms held, a blind test missed our pass mark on 17 donors, whose depths were 0.19 eV from measured ones on average (79% of the mean depth)."}, "values": {"host_band_gap_eV": 0.54, "stable_charges": null, "transition_levels": null}}}, "agreement": "This defect has settled charges or levels only in r²SCAN+rVV10, so no other functional confirms them.", "formation_energy_from_the_elements_in_mid_gap": {"about": "The guest comes from its element at 0 K, and any atom that it replaces returns to its own, so no compound limits their chemical potentials. The Fermi level is in the middle of HSE06's gap, and each method has its own lowest charge there. The elements have r²SCAN's structures and magnetic orders in each method, but for weak moments and moves worth under 0.05 eV, and any change that r²SCAN found in a larger supercell is added in each. Unless it's noted otherwise, the r²SCAN and rev-vdW-DF2 values are VASP's, shifted by our DFT code's difference from it on single points in r²SCAN. The HSE06 value comes from the same code and supercells as its levels, with no dispersion forces. The rev-vdW-DF2 value comes from single points in VASP on r²SCAN's structures and spins, at each charge within 0.5 eV of the lowest in r²SCAN. HSE06's and rev-vdW-DF2's formation energies haven't been checked against measurements.", "r²SCAN+rVV10": {"program": "VASP, shifted towards our DFT code", "charge": 1, "energy_eV": 0.64}, "HSE06": {"no_value": "It isn't settled in this method."}, "rev-vdW-DF2": {"program": "VASP, shifted towards our DFT code", "charge": 1, "energy_eV": 0.71}, "agreement": {"on_the_sign": "they agree", "spread_eV": 0.07, "spread_as_percent_of_the_mean_size": 10}}, "explaining_quantities": {"about": "These are for the first supercell, and the charges that came out stable, except those whose energy is only an estimate. Each functional relaxes from the last one's structure, and stops once it's predicted to gain under 8 meV more (16 in r²SCAN, after its first step), so distances may be a few hundredths of an Å off its own minimum, or still the last one's. One k-point can split bonds that should be equal, by as much as 6% for a soft centre in a narrow gap, and so a splitting of that size doesn't show a real distortion. A guest's move off its site may be false too. Orbitals are Kohn–Sham ones at the supercell's one k-point, which misses the band edges, and count from that functional's own valence-band top with no correction for the cell's charge, so they aren't transition levels. The nearest atoms needn't all be bonded.", "host_band_edges_on_r²SCAN+rVV10's_structure_with_the_mean_potentials_aligned": {"r²SCAN+rVV10": {"valence_band_top_eV": 0.0, "conduction_band_bottom_eV": 0.52}, "HSE06": {"valence_band_top_eV": -0.11, "conduction_band_bottom_eV": 0.61}}, "host_static_permittivity_in_r²SCAN_principal_values": [39.2, 105.8, 105.8], "r²SCAN+rVV10": {"moments_and_shares": "within VASP's atomic spheres", "nearest_atoms_of_the_replaced_atom_Å": {"Te": [2.8, 2.86, 2.86, 3.17, 3.18, 3.23]}, "by_charge": {"+1": {"no_atom_moved_in_this_functional": true, "nearest_atoms_Å": {"Te": [2.7, 2.8, 2.82, 3.21, 3.23, 3.28]}, "guest_off_its_site_Å": 0.09, "largest_move_of_a_host_atom_Å": 0.05, "the_cell's_moment_μB": 0, "highest_filled_orbital": {"eV": -0.43, "percent_on_the_guest": 1}, "lowest_empty_orbital": {"eV": 0.67, "percent_on_the_guest": 19}}, "0": {"nearest_atoms_Å": {"Te": [2.79, 2.8, 3.05, 3.11, 3.18, 3.19]}, "guest_off_its_site_Å": 0.11, "largest_move_of_a_host_atom_Å": 0.14, "the_cell's_moment_μB": 1, "moment_on_the_guest_μB": 0.21, "highest_filled_orbital": {"eV": 0.19, "percent_on_the_guest": 25}, "lowest_empty_orbital": {"eV": 0.59, "percent_on_the_guest": 24}}}}, "HSE06": {"moments_and_shares": "Hirshfeld's and Voronoi's, in our DFT code", "nearest_atoms_of_the_replaced_atom_Å": {"Te": [2.8, 2.86, 2.86, 3.18, 3.18, 3.23]}, "by_charge": {"+1": {"is_settled": false, "nearest_atoms_Å": {"Te": [2.69, 2.78, 2.79, 3.24, 3.25, 3.3]}, "guest_off_its_site_Å": 0.12, "largest_move_of_a_host_atom_Å": 0.05, "the_cell's_moment_μB": 0, "highest_filled_orbital": {"eV": -0.5, "percent_on_the_guest": 1}, "lowest_empty_orbital": {"eV": 0.93, "percent_on_the_guest": 14}}, "-1": {"is_settled": false, "nearest_atoms_Å": {"Te": [2.78, 2.78, 3.07, 3.08, 3.12, 3.19]}, "guest_off_its_site_Å": 0.13, "largest_move_of_a_host_atom_Å": 0.3, "the_cell's_moment_μB": 0, "highest_filled_orbital": {"eV": 0.25, "percent_on_the_guest": 27}, "lowest_empty_orbital": {"eV": 1.06, "percent_on_the_guest": 6}}}}, "DD-RSH-CAM": {"moments_and_shares": "Hirshfeld's and Voronoi's, in our DFT code", "nearest_atoms_of_the_replaced_atom_Å": {"Te": [2.81, 2.87, 2.87, 3.17, 3.17, 3.22]}, "by_charge": {"+1": {"is_settled": false, "no_atom_moved_in_this_functional": true, "nearest_atoms_Å": {"Te": [2.71, 2.81, 2.83, 3.2, 3.22, 3.26]}, "guest_off_its_site_Å": 0.09, "largest_move_of_a_host_atom_Å": 0.05, "the_cell's_moment_μB": 0, "highest_filled_orbital": {"eV": -0.49, "percent_on_the_guest": 1}, "lowest_empty_orbital": {"eV": 0.72, "percent_on_the_guest": 16}}, "-1": {"is_settled": false, "nearest_atoms_Å": {"Te": [2.82, 2.82, 3.04, 3.05, 3.07, 3.12]}, "guest_off_its_site_Å": 0.13, "largest_move_of_a_host_atom_Å": 0.23, "the_cell's_moment_μB": 0, "highest_filled_orbital": {"eV": 0.21, "percent_on_the_guest": 24}, "lowest_empty_orbital": {"eV": 0.83, "percent_on_the_guest": 6}}}}}, "structure": {"host": {"relaxed_in": "r²SCAN+rVV10", "relaxed_by": "our DFT code", "cell": {"a": 4.171, "c": 10.808}, "sites": [["Ge", "3a", 0, 0, 0], ["Te", "3a", 0, 0, 0.4678]], "starting_structure": "a calculated one from the Materials Project"}, "defect_in_r²SCAN+rVV10": {"supercell_vectors_Å": [[0.0, 0.0, -10.808], [10.428, 6.021, -3.603], [0.0, -12.042, -3.603]], "the_16_nearest_atoms_from_the_guest_by_charge_Å": {"+1": [["Te", -2.0, -1.17, 1.39], ["Te", 0.06, 2.43, 1.4], ["Te", 2.14, -1.19, 1.4], ["Te", -2.02, 1.22, -2.18], ["Te", 0.06, -2.38, -2.18], ["Te", 2.13, 1.21, -2.17], ["Ge", -4.16, 0.02, -0.13], ["Ge", -2.08, 3.61, -0.11], ["Ge", -2.05, -3.63, -0.13], ["Ge", 2.13, 3.61, -0.13], ["Ge", 2.1, -3.63, -0.12], ["Ge", 4.2, 0.01, -0.13], ["Ge", -2.05, 1.22, 3.53], ["Ge", 0.04, -2.4, 3.53], ["Ge", 2.11, 1.2, 3.53], ["Ge", -2.07, -1.2, -3.69]], "0": [["Te", -0.06, 2.35, 1.51], ["Te", 2.01, -1.24, 1.5], ["Te", -2.21, -1.29, 1.65], ["Te", 2.03, 1.17, -2.04], ["Te", -2.12, 1.17, -2.06], ["Te", -0.05, -2.43, -2.06], ["Ge", 2.03, 3.54, 0.02], ["Ge", 4.08, -0.02, 0.02], ["Ge", -2.19, 3.56, 0.0], ["Ge", 2.0, -3.68, 0.0], ["Ge", -4.25, -0.07, 0.04], ["Ge", -2.18, -3.66, 0.04], ["Ge", 2.0, -1.23, -3.58], ["Ge", -0.06, 2.35, -3.58], ["Ge", 2.04, 1.17, 3.61], ["Ge", -2.17, -1.26, -3.58]]}}}, "notes": {"on all the methods": ["Charges from +3 to −1 were calculated, in a supercell of 50 atoms whose images lie 10.8 Å apart. There, at one mean-value k-point, away from Γ, VASP relaxed 48 defect structures with PBEsol, and then, with r²SCAN+rVV10, the best at each charge that the defect held. A relaxation stops, often at its first step in the second functional, once it is predicted to gain under 4 meV more in the first or 8 meV in the second (16 after its first step), and that gain is counted. One that runs out of steps may have up to 50 meV left. The size correction (after Kumagai and Oba) uses a static permittivity of 39 to 106 by axis. Of the structures in PBEsol, 20 began from random distortions, at charges of +1, 0 and −1, and one of these came to no usable end. Where PBEsol left other forms near the best there, the lowest few were relaxed in r²SCAN+rVV10 too. That stage found no clearly lower state that is counted.", "At a charge of −1 the extra electrons spread widely from each of the search's usual starting structures that settled in PBEsol, whose conduction band lies too low. So four distorted starting structures were relaxed again at a k-point where that band lies 0.08 eV higher. The lowest structure that kept those electrons localised wasn't the best at that charge back at the usual k-point. A DX centre isn't ruled out.", "Only the nearest neighbours are listed, so longer bonds may be left out.", "Every value leaves out spin–orbit coupling, which in r²SCAN+rVV10 narrows the host's gap by 0.10 eV (20%).", "The host was relaxed with its symmetry kept. On a coarser k-mesh that both codes took, VASP's gap with the supercell's PAW files differs from our DFT code's in HSE06 by −0.020 eV (−2.7%), and in DD-RSH-CAM by +0.030 eV (+5.5%).", "DD-RSH-CAM's share of exact exchange comes from the electronic permittivity in r²SCAN, and wasn't made self-consistent. Fitted to the screening in the random-phase approximation on r²SCAN's bands, its inverse range is 1.21 Å⁻¹.", "The search can still miss a lower structure. In 91 settled defects of a random sample, twelve further random starting structures at each charge that they held lowered the least energy at some Fermi level by over 0.1 eV in 11, in r²SCAN's first supercell. The median of those falls was 0.4 eV (17% of the gap), and the largest 1.9 eV. Counting unstable charges too, 27 of 424 states fell by over 0.1 eV. This record's values include no such further random structures.", "To scale any error here, 0.1 eV is 14% of this crystal's gap in HSE06. The tests and other runs of ours that the methods' notes cite mostly used earlier builds of the programs."], "on r²SCAN+rVV10": ["Aligned by the mean electrostatic potential, HSE06's valence-band top lies 0.11 eV below r²SCAN+rVV10's, and its conduction-band bottom 0.09 eV above r²SCAN+rVV10's, whose gap is 0.52 eV with the supercell's settings. Unless it is said below, a deep level stays put while those edges move, so its depth changes by that edge's shift.", "With r²SCAN+rVV10, VASP also relaxed the states that are stable or nearly so in a larger supercell, of 100 atoms whose images lie 14.0 Å apart, and corrected them likewise. That changed their energies by −0.05 eV at +1, +0.07 eV at 0 and +0.13 eV at −1. In that cell they and the perfect crystal were last relaxed with four k-points in place of one, which by itself changed their energies by up to 0.02 eV, except that a state with a trapped or a widely spread carrier kept one, and takes that change from a state without it. One k-point had distorted the perfect crystal there, by 0.06 Å (root mean square), which the four undid. The first supercell keeps such a distortion, of 0.04 Å in r²SCAN+rVV10, so its structures are less sure. The results include those changes, while the structures are the first cell's. Any other charge takes the change of the nearest one that was repeated. Counting from the valence-band top, the first cell alone gave (+1/0) at 0.50 eV. A still larger cell might move (+1/0) by up to as much again, either way.", "No negative state was found to be stable in the gap (though the crossing (0/−1) lies only 0.08 eV inside the conduction band).", "At a charge of +1, it has 6 Te at 2.70 to 3.28 Å, where Ge had 6 Te at 2.81 to 3.23 Å. At a charge of 0, with one unpaired electron and 38% of the atoms' spin on one As, it has 6 Te at 2.79 to 3.19 Å, where Ge had 6 Te at 2.81 to 3.23 Å.", "These numbers aren't settled, and are only for information. With the Fermi level at the valence-band top, the formation energy came out at 1.66 eV at a charge of −1.", "The chemical potentials rest on energies at 0 K in r²SCAN+rVV10, by our DFT code, of the elements, the host and any competing phases, each relaxed within its symmetry and searched for lower magnetic states in small cells. Those phases were picked from lists of known and predicted crystals by earlier calculations and learned potentials' estimates, so one may have been missed. Unmeasured cells that seem to be only the host with a little of the guest weren't counted.", "The potentials depend on a compound of which our lists have no measured structure. If it isn't really so stable, the defect would usually cost less."], "on HSE06": ["Our DFT code then relaxed the perfect cell and three of the defect's structures in HSE06, on the same lattice but without dispersion forces. The perfect cell's atoms moved by up to 0.01 Å, which gained 0.01 eV, and the defect's structures were given the same moves beforehand. The valence-band top and the gap of 0.72 eV are HSE06's by our DFT code for the crystal's own cell, whose atoms were relaxed likewise, but on a k-mesh and with its symmetry kept. That hardly changed the gap.", "A charge of −1 isn't counted, since its last carriers may belong to the host, and stay near the defect only in so small a cell. But it may be a real state of the defect.", "At each structure's end our DFT code searched for a lower electronic state, with the net spin free. The atoms were held in that search, so it can miss a state that is lower only once they have moved. For the states that count it found none more than 0.03 eV lower.", "With r²SCAN+rVV10, VASP also relaxed the states that are stable or nearly so in a larger supercell, of 100 atoms whose images lie 14.0 Å apart, and corrected them likewise. That changed their energies by −0.05 eV at +1, +0.07 eV at 0 and +0.13 eV at −1. In that cell they and the perfect crystal were last relaxed with four k-points in place of one, which by itself changed their energies by up to 0.02 eV, except that a state with a trapped or a widely spread carrier kept one, and takes that change from a state without it. One k-point had distorted the perfect crystal there, by 0.06 Å (root mean square), which the four undid. The first supercell keeps such a distortion, of 0.04 Å in r²SCAN+rVV10, so its structures are less sure. HSE06 wasn't run in that cell, and its energies at those charges are given the same changes. A still larger cell might move a level by up to as much again, either way. Any other charge takes the change of the nearest one that was repeated.", "As the Fermi level rises through the gap, the defect's charge seems to go from +1 to −1. (+1/−1) isn't settled, and came out 0.64 eV above the valence-band top and 0.08 eV below the conduction-band bottom. It takes more than one electron at once, but there the charge 0 lies 0.02 eV higher, so near that a negative U isn't shown.", "Counting from the valence-band top, the study from r²SCAN+rVV10's energies, in the same gap, has (+1/0) at 0.62 eV.", "At a charge of +1, it has 6 Te at 2.69 to 3.30 Å, where Ge had 6 Te at 2.81 to 3.24 Å. At a charge of −1, it has 6 Te at 2.78 to 3.19 Å, where Ge had 6 Te at 2.81 to 3.24 Å.", "The defect's own relaxation in HSE06 gained 0.01 eV at +1, 0.02 eV at 0 and 0.03 eV at −1."], "on DD-RSH-CAM": ["Our DFT code then relaxed the perfect cell and three of the defect's structures in DD-RSH-CAM, on the same lattice but without dispersion forces. The perfect cell's atoms moved by up to 0.01 Å, which gained 0.01 eV, and the defect's structures were given the same moves beforehand. The valence-band top and the gap of 0.54 eV are DD-RSH-CAM's by our DFT code for the crystal's own cell, whose atoms were relaxed likewise, but on a k-mesh and with its symmetry kept. That narrowed the gap by 0.01 eV. DD-RSH-CAM's share of exact exchange falls from 100% at short range to 3% at long range, which is the inverse of the crystal's electronic permittivity, and is half way between at 0.4 Å.", "A charge of −1 isn't counted, since its last carriers may belong to the host, and stay near the defect only in so small a cell. But it may be a real state of the defect.", "At each structure's end our DFT code searched for a lower electronic state, with the net spin free. The atoms were held in that search, so it can miss a state that is lower only once they have moved. For the states that count it found none more than 0.03 eV lower.", "With r²SCAN+rVV10, VASP also relaxed the states that are stable or nearly so in a larger supercell, of 100 atoms whose images lie 14.0 Å apart, and corrected them likewise. That changed their energies by −0.05 eV at +1, +0.07 eV at 0 and +0.13 eV at −1. In that cell they and the perfect crystal were last relaxed with four k-points in place of one, which by itself changed their energies by up to 0.02 eV, except that a state with a trapped or a widely spread carrier kept one, and takes that change from a state without it. One k-point had distorted the perfect crystal there, by 0.06 Å (root mean square), which the four undid. The first supercell keeps such a distortion, of 0.04 Å in r²SCAN+rVV10, so its structures are less sure. DD-RSH-CAM wasn't run in that cell, and its energies at those charges are given the same changes. A still larger cell might move a level by up to as much again, either way. Any other charge takes the change of the nearest one that was repeated.", "As the Fermi level rises through the gap, the defect's charge seems to go from +1 to −1. (+1/−1) isn't settled, and came out 0.50 eV above the valence-band top and 0.04 eV below the conduction-band bottom. It takes more than one electron at once, but there the charge 0 lies 0.03 eV higher, so near that a negative U isn't shown.", "Counting from the valence-band top, the study from r²SCAN+rVV10's energies, in HSE06's gap of 0.7 eV, has (+1/0) at 0.62 eV. That puts (+1/0) 0.10 eV below HSE06's conduction-band bottom.", "At a charge of +1, it has 6 Te at 2.71 to 3.26 Å, where Ge had 6 Te at 2.82 to 3.22 Å. At a charge of −1, it has 6 Te at 2.82 to 3.12 Å, where Ge had 6 Te at 2.82 to 3.22 Å.", "The defect's own relaxation in DD-RSH-CAM gained 0.00 eV at +1, 0.01 eV at 0 and 0.01 eV at −1."]}, "run_times": ["HSE06 single point, with a search for lower states, in our DFT code (50 atoms): 167 s on 8 vCPUs (AMD EPYC).", "HSE06 relaxation, with a search for lower states, in our DFT code (50 atoms): 144 s on 8 vCPUs (AMD EPYC).", "HSE06 band edges of the host in our DFT code (2 atoms): 6 s on 16 vCPUs (AMD EPYC).", "HSE06 relaxation of the host's own cell in our DFT code (2 atoms): 12 s on 8 vCPUs (AMD EPYC).", "HSE06 band edges of the host in our DFT code (2 atoms): 37 s on 8 vCPUs (Intel Xeon).", "HSE06 relaxation, with a search for lower states, in our DFT code, 3 runs (50 atoms): 17 to 24 s each on one H200.", "DD-RSH-CAM single point, with a search for lower states, in our DFT code (50 atoms): 220 s on 8 vCPUs (AMD EPYC).", "DD-RSH-CAM relaxation, with a search for lower states, in our DFT code (50 atoms): 124 s on 8 vCPUs (AMD EPYC).", "DD-RSH-CAM band edges of the host in our DFT code (2 atoms): 9 s on 16 vCPUs (AMD EPYC).", "DD-RSH-CAM relaxation of the host's own cell in our DFT code (2 atoms): 9 s on 8 vCPUs (AMD EPYC).", "DD-RSH-CAM band edges of the host in our DFT code (2 atoms): 42 s on 8 vCPUs (Intel Xeon).", "DD-RSH-CAM relaxation, with a search for lower states, in our DFT code, 3 runs (50 atoms): 16 to 26 s each on one H200.", "HSE06 single point of a reference in our DFT code, 2 runs (2 atoms): 16 to 28 s each on 8 vCPUs (AMD EPYC).", "r²SCAN+rVV10 single point, with a search for lower states, in our DFT code, 3 runs (50 atoms): 33 to 144 s each on 8 vCPUs (AMD EPYC, Intel Xeon).", "r²SCAN+rVV10 single point of a reference in our DFT code, 2 runs (2 atoms): 8 s each on 8 vCPUs (Intel Xeon)."]}